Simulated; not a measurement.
{"formula": "CrMn2GaC", "space_group": "P4/mmm", "property": "relaxed structure and formation energy", "method": {"name": "r²SCAN", "program": "dft", "known_error": "On magnetic metals in our tests, it missed measured formation enthalpies by 0.08 eV per atom and volumes by 2% on average. Its competing phases and elements may have used any of our builds. Put on one zero, their energies agreed within 0.13 meV per atom in nine of ten, but about one magnetic run in fifty ended in another state."}, "notes": ["A learned potential took the relaxation's first steps, and DFT finished it. No distortion of lower symmetry was looked for, except any that an order of spins or orbitals brings, so the crystal may be unstable against one.", "The hull is built from a list of measured and predicted phases of these elements, in the same method. Most of those were relaxed by a learned potential and then loosely by DFT, which in a few left the potential's cell as it was.", "In our tests the cohesive energies of 22 transition metals missed by 0.4 eV per atom on average, and a compound carries its elements' errors in proportion.", "The states at the Fermi level are averaged over about 0.1 eV.", "Our list of phases has no other structure of this formula, so none was compared.", "r²SCAN puts the magnetic metals Cr, Fe and Co too low in energy beside many of their compounds, so one that has been made can seem unstable, most of all where that element is among its competing phases. In our tests, the formation energies of CoSb, Co₂P, Zr₂Co, HfCo₂, FeGe, FeSi and Cr₃Si lay about 0.1 to 0.2 eV per atom above measured ones, but those of Pt's alloys with Cr or Fe (CrPt₃, FePt, FePt₃ and Fe₃Pt) lay about as far below.", "r²SCAN can give a metal moments that are too large, or that the real one lacks, and can choose the wrong order."], "caution": "Some of these results are doubtful; see the notes after them.", "structure": {"cell": {"a": 3.961, "c": 3.872}, "sites": [["Cr", "1a", 0, 0, 0], ["Mn", "2e", 0, 0.5, 0.5], ["Ga", "1c", 0.5, 0.5, 0], ["C", "1b", 0, 0, 0.5]], "relaxed_in": "r²SCAN", "before_relaxation": {"source": "a calculated one, made by putting other elements into a structure from the Materials Project or the Crystallography Open Database and relaxing it with the learned potential PET-OMat", "space_group": "P4/mbm", "cell": {"a": 5.352, "c": 3.967}, "sites": [["Cr", "2a", 0, 0, 0], ["Mn", "4h", 0.2316, 0.7316, 0.5], ["Ga", "2d", 0, 0.5, 0], ["C", "2b", 0, 0, 0.5]]}}, "values": {"formation_energy_eV_per_atom": -0.127, "energy_above_hull_meV_per_atom": 11, "cohesive_energy_eV_per_atom": 4.21, "band_gap_eV": 0.0, "states_at_fermi_level_per_eV_per_atom": 0.38, "unenhanced_sommerfeld_coefficient_mJ_per_K2_per_mol_of_atoms": 0.89, "density_g_per_cm3": 6.66, "volume_Å3_per_atom": 12.15, "magnetic_order": "antiferromagnetic", "kind_of_order_is_decided_in_this_method": true, "net_moment_μB_per_formula_unit": 0.0, "dimensions_of_bonding": 3, "is_polar": false, "nearest_neighbours_Å": {"Cr–C": 1.94, "Mn–C": 1.98, "Mn–Ga": 2.77}, "neighbours": {"Cr": "2 C at 1.94 Å (180° apart), 8 Mn at 2.77 Å and 4 Ga at 2.80 Å", "Mn": "2 C at 1.98 Å (180° apart), 4 Cr at 2.77 Å, 4 Ga at 2.77 Å and 4 Mn at 2.80 Å", "Ga": "8 Mn at 2.77 Å and 4 Cr at 2.80 Å [cuboctahedron]", "C": "2 Cr at 1.94 Å and 4 Mn at 1.98 Å [CCr₂Mn₄ octahedron]"}, "shortest_distances_of_other_pairs_Å": {"Cr–Cr": 3.87, "Ga–Ga": 3.87}, "lowest_mixture_of_other_formulas": [{"formula": "Mn2GaC", "space_group": "P6_3/mmc", "share_of_atoms": 0.8, "formation_energy_eV_per_atom": -0.173, "structure_is_by_analogy": true}, {"formula": "Cr", "share_of_atoms": 0.2}], "energy_above_that_mixture_meV_per_atom": 11}, "notes_on_the_results": {"notes": ["The crystal's relaxation began in space group P4/mbm with 10 atoms in the primitive cell, and ended within 0.03 Å of the higher symmetry of space group P4/mmm.", "The formation energy is relative to antiferromagnetic bcc Cr, antiferromagnetic δ-Mn (lower in r²SCAN than its usual form), α-Ga and graphite.", "In its magnetic order, a distortion strains the crystal by up to 1.9%, which is averaged out in the structure that is given."]}, "run_times": {"relaxation_and_ground_state": ["r²SCAN single point, 24 runs (spin-polarised): from 7 s (10 atoms, 72 k-points) to 3.1 min (20 atoms, 192 k-points, light settings) on 4 vCPUs, summing to 17 min.", "r²SCAN single point (20 atoms, 512 k-points, spin-polarised): 4 s on one H100 GPU.", "r²SCAN relaxation, 3 runs (spin-polarised): from 43 s (10 atoms, 320 k-points, 10 steps) to 86 s (20 atoms, 150 k-points, 8 steps) on 4 vCPUs, summing to 3.5 min.", "r²SCAN relaxation, 4 runs (spin-polarised): from 15 s (10 atoms, 686 k-points, 3 steps) to 1.7 min (20 atoms, 512 k-points, 2 steps) on 16 vCPUs (AMD EPYC), summing to 3.7 min.", "r²SCAN single point with band energies (10 atoms, 9×9×9 k-mesh, bands at 280 k-points, spin-polarised): 3 s on one H100 GPU.", "Together these used 2.4 vCPU-hours and 7 s of an H100."]}}